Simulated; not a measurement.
{"formula": "Ba2BiF8", "space_group": "Imm2", "property": "Bader charges", "method": {"name": "r²SCAN, with Bader's analysis of the density", "program": "our DFT code", "known_error": "In our tests on over 100 crystals, our DFT code's and VASP's mean charges of an element differed by 0.01 e in the median, and by about 0.3 e at most, in perchlorates, where our DFT code's match a calculation with all the electrons."}, "notes": ["Sites are numbered by element in the order of the structure's list, and are given only where an element's atoms differ by 0.05 e or more.", "A Bader charge is not an oxidation state: in a salt it's usually smaller, and in an alloy it also counts how the atoms share the space.", "Our own script averages the atoms' charges, and gives any maximum of the density on a bond between two like atoms of a non-metal or metalloid to those atoms.", "The values leave out spin–orbit coupling.", "The remaining notes are on the crystal's structure and ground state.", "r²SCAN can choose the wrong magnetic order, or give one to a crystal that really has none."], "caution": "The crystal's structure or ground state is in some doubt; see the notes after the results.", "structure": {"cell": {"a": 5.611, "b": 13.117, "c": 4.569}, "sites": [["Ba", "4d", 0, 0.3181, 0], ["Bi", "2a", 0, 0, 0.1258], ["F", "4c", 0.2411, 0, 0.4866], ["F", "4d", 0, 0.2041, 0.4823], ["F", "8e", 0.246, 0.1196, 0.9986]], "relaxed_in": "r²SCAN", "starting_structure": "a calculated one from the Alexandria database"}, "values": {"mean_charges_e": {"Ba": 1.74, "Bi": 2.54, "F": -0.75}, "charges_of_unlike_sites_e": {"F1": -0.73, "F2": -0.83, "F3": -0.72}, "mean_basin_volumes_Å3": {"Ba": 22.2, "Bi": 14.6, "F": 13.6}}, "ground_state": {"method": "r²SCAN", "program": "our DFT code", "energy_above_hull_meV_per_atom": 53, "magnetic_order": "ferromagnetic", "kind_of_order_is_decided_in_this_method": false}, "notes_on_the_results": {"notes": ["The remaining notes are on the crystal's structure and ground state.", "The magnetic order is undecided, since no order with opposed spins was tried.", "In r²SCAN, a gap as narrow as this crystal's is often half the real one, or less.", "By the formula's charges, its Bi has a partly filled s shell, so in the real crystal those ions may split into two valences, and have no moments. In our tests the lowest forms of BaBiO₃, SrBiO₃ and BiO₂ had two Bi sites and no moments."]}, "run_times": {"this_property": ["Our DFT code, r²SCAN single point with Bader charges (11 atoms, 240 k-points, spin-polarised): 64 s on 4 vCPUs (AMD EPYC)."]}}